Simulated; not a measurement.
{"formula": "TmPtSb", "space_group": "F-43m", "property": "point defect", "of": {"defect": "Sn on Sb's site"}, "method": {"name": "r²SCAN supercell at one k-point, searched from several starting structures in PBEsol, corrected for its size, and set against HSE06's band edges", "program": "VASP 6.6.1, with our DFT code for the band edges and the permittivity, and pydefect 0.10.1 for the correction", "known_error": "Twenty-four acceptors' levels were 0.26 eV from measured ones on average, and mostly too deep; formation energies were 0.5 eV off for Schottky and Frenkel pairs, nearly all in halides, and a like calculation of neutral oxygen vacancies was 0.8 eV off."}, "notes": ["Charges from +1 to −1 were calculated, in a supercell of 48 atoms whose images lie 11.3 Å apart. There, at one mean-value k-point, away from Γ, VASP relaxed eight defect structures with PBEsol, and then, with r²SCAN, the best at each charge that the defect held. A relaxation stops, often at its first step in the second functional, once it is predicted to gain under 4 meV more in the first or 8 meV in the second, and that gain is counted. One that runs out of steps may have up to 50 meV left. The size correction (after Kumagai and Oba) uses a static permittivity of 16.8, from our DFT code's perturbation theory with r²SCAN. That functional gives this crystal a direct gap of only 0.29 eV, so the permittivity is a rough one, from a coarse k-mesh that avoids the points of high symmetry.", "This method can miss carriers that trap themselves on low-spin Co in its oxides, so it may miss one on Pt here, and a shallow level may in truth be deep.", "Only the nearest neighbours are listed, so longer bonds may be left out.", "The remaining notes are on the crystal's structure and ground state.", "Tm is calculated as trivalent, with its 4f electrons held in the core, so their moment and levels are left out. Its PAW file is pslibrary's, regenerated with an added f projector that was set by agreement with VASP.", "Tm's empty 4f level may really lie below the conduction band, and narrow the gap.", "The ground state's band edges weren't searched for again with spin–orbit coupling, so its gap with that may be too wide. The ground state's two gaps alone don't show whether spin–orbit coupling has inverted the bands.", "With spin–orbit coupling a gap in r²SCAN is usually too narrow, unless the bands are inverted, so it needn't be nearer the real one than the gap without.", "The ground state's values with spin–orbit coupling are our DFT code's without it, plus the changes that VASP finds in r²SCAN, since our DFT code can't add it with our PAW files that hold 4f electrons in the core."], "caution": "Some of these results are doubtful; see the notes after them.", "structure": {"cell": {"a": 6.511}, "sites": [["Tm", "4a", 0, 0, 0], ["Pt", "4c", 0.25, 0.25, 0.25], ["Sb", "4b", 0.5, 0.5, 0.5]], "relaxed_in": "r²SCAN", "starting_structure": "a calculated one from the Materials Project"}, "values": {"host_band_gap_eV": 0.61, "stable_charges": [0, -1], "transition_levels": [{"charges": "0/-1", "above_valence_band_eV": 0.01, "below_conduction_band_eV": 0.6, "kind": "shallow acceptor"}], "formation_energy_with_fermi_level_at_valence_band_top_eV": {"0": -0.18, "-1": -0.17}, "formation_energy_with_fermi_level_in_mid_gap_eV": -0.47, "growth_for_these_energies": {"favours_the_defect": "most", "chemical_potentials_from_elements_at_0_K_eV": {"Sn": 0.0, "Sb": -0.57}, "in_equilibrium_with": ["solid TmPtSn from the Materials Project"]}}, "ground_state": {"method": "r²SCAN", "program": "our DFT code", "energy_above_hull_meV_per_atom": 0, "magnetic_order_without_4f_moments": "none"}, "notes_on_the_results": {"notes": ["Its formation energy is below zero at every Fermi level, so either the crystal takes up this defect in bulk, or a competing phase that would limit it isn't listed.", "Aligned by the mean electrostatic potential, HSE06's valence-band top lies 0.14 eV below r²SCAN's, and its conduction-band bottom 0.20 eV above r²SCAN's, whose gap is 0.28 eV with the supercell's settings. These values leave out spin–orbit coupling, which narrows the ground state's gap by 0.23 eV. The 4f electrons of Tm are held in the core, so any band edge, level or trapping that they would bring is left out. Unless it is said below, a deep level stays put while those edges move, so its depth changes by that edge's shift.", "The level (0/−1) is shallow: no deeper state of its hole was found by a search that began in PBEsol, and a hydrogen-like model with a calculated band mass of 0.31 free-electron masses binds it by roughly 0.015 eV.", "At a charge of −1, it has 4 Pt at 2.82 Å and 6 Tm at 3.23 Å, where Sb had 4 Pt at 2.82 Å and 6 Tm at 3.26 Å.", "The remaining notes are on the crystal's structure and ground state.", "Without spin–orbit coupling, a narrow gap in r²SCAN of a compound of Sb, Te, Hg or Tl can be too wide as well as too narrow."]}, "run_times": {"this_property": ["Our DFT code, r²SCAN single point (3 atoms, 5×5×5 k-mesh): 4 s on 4 vCPUs (AMD EPYC).", "Our DFT code, HSE06 single point (3 atoms, 6×6×6 k-mesh): 12 s on 16 vCPUs (AMD EPYC).", "Our DFT code, HSE06 single point with band energies (3 atoms, 6×6×6 k-mesh, bands at 2 k-points): 25 s on 16 vCPUs (AMD EPYC).", "Our DFT code, r²SCAN single point with band energies (3 atoms, 7×7×7 k-mesh, bands at 4 k-points): 5 s on 4 vCPUs (AMD EPYC).", "Our DFT code, r²SCAN DFPT permittivity and Born charges with their ground state (3 atoms, 5×5×5 k-mesh): 31 s on 4 vCPUs (AMD EPYC).", "Our DFT code, r²SCAN DFPT Γ-point phonons with their ground state (3 atoms, 5×5×5 k-mesh): 48 s on 4 vCPUs (AMD EPYC).", "pydefect, finite-size charge corrections, 7 runs: 2 to 3 s each on 4 vCPUs (AMD EPYC), summing to 16 s.", "Its runs, timed or not, include those on the perfect crystal, and any on an element, but not those behind its hull of competing phases."]}}